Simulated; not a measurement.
{"formula": "WB3", "space_group": "R-3m", "property": "phonon spectrum", "method": {"name": "harmonic phonons by finite displacements in r²SCAN", "program": "The DFT code for the forces and phonopy 4.13 for the interpolation, with our own scripts for the force constants and sums", "known_error": "In our tests on crystals that r²SCAN makes metals without moments, the entropy at 298 K was typically 2% from the measured one and at worst 13% too low (13 crystals), the highest optical frequency at Γ, without any longitudinal shift, typically 4% and at worst 14% (14), and the zone's boundary wasn't tested."}, "notes": ["The force constants are from frozen waves at 8 distinct wavevectors, on a superlattice that is at least 13 Å across.", "The electrons are smeared by 0.15 eV, which weakens any anomaly that comes from the Fermi surface.", "The sums over the modes are given whether or not the crystal survives to each temperature, and leave out anharmonicity, thermal expansion and the electrons' part.", "The k-points can move a metal's low modes far: in our tests a denser mesh raised one by half in one metal, and made a large imaginary one real in another.", "An instability that the Fermi surface causes between the calculated wavevectors could be missed, as could a weak one to a uniform strain.", "The Debye temperature is that of a Debye spectrum with the same mean frequency, and can lie far from the usual one, which rests on the sound waves.", "The dispersion's lines are in the reciprocal axes of the conventional cell, and run from Γ up to the wave that doubles the primitive cell. A point with * is interpolated, which is least sure for the lowest branches, and can make a real mode imaginary.", "Wavevectors q are in the reciprocal axes of the conventional cell.", "The values leave out spin–orbit coupling."], "structure": {"cell": {"a": 5.197, "c": 9.378}, "sites": [["W", "6c", 0, 0, 0.166], ["B", "18f", 0.3351, 0, 0]], "relaxed_in": "r²SCAN", "starting_structure": "a calculated one from the Open Quantum Materials Database"}, "values": {"has_imaginary_modes": false, "highest_frequency_cm-1": 991, "optical_frequencies_at_gamma_cm-1": [192, 192, 193, 419, 419, 439, 520, 540, 540, 544, 544, 658, 683, 770, 770, 792, 792, 910, 933, 933, 976], "frequencies_at_zone_boundary_cm-1": {"q = (0, 1/2, 1)": [129, 173, 177, 189, 190, 200, 411, 472, 478, 485, 504, 540, 599, 627, 628, 635, 640, 798, 866, 890, 892, 958, 963, 964], "q = (1/2, 0, 1/2)": [138, 158, 159, 160, 183, 201, 421, 472, 472, 478, 493, 525, 584, 585, 628, 663, 684, 804, 837, 881, 885, 955, 961, 961], "q = (0, 0, 3/2)": [178, 178, 185, 185, 198, 205, 376, 376, 504, 537, 538, 538, 563, 563, 654, 663, 783, 783, 801, 801, 938, 958, 958, 990]}, "dispersion_cm-1": {"(ζ, 0, 0)": {"ζ = 0": [0, 0, 0, 192, 192, 193, 419, 419, 439, 520, 540, 540, 544, 544, 658, 683, 770, 770, 792, 792, 910, 933, 933, 976], "ζ = 3/8*": [126, 130, 156, 175, 180, 193, 427, 452, 475, 483, 502, 533, 581, 600, 619, 639, 693, 795, 836, 872, 886, 951, 956, 964], "ζ = 3/4": [144, 165, 175, 181, 191, 200, 402, 432, 486, 510, 522, 532, 566, 594, 622, 643, 751, 783, 827, 850, 911, 954, 962, 978], "ζ = 9/8*": [145, 156, 178, 186, 190, 202, 392, 401, 502, 514, 534, 535, 565, 573, 645, 665, 753, 786, 816, 818, 924, 958, 959, 987], "ζ = 3/2": [129, 173, 177, 189, 190, 200, 411, 472, 478, 485, 504, 540, 599, 627, 628, 635, 640, 798, 866, 890, 892, 958, 963, 964]}, "(ζ, ζ, 0)": {"ζ = 0": [0, 0, 0, 192, 192, 193, 419, 419, 439, 520, 540, 540, 544, 544, 658, 683, 770, 770, 792, 792, 910, 933, 933, 976], "ζ = 1/6*": [102, 107, 140, 178, 188, 188, 427, 445, 469, 480, 516, 538, 576, 585, 612, 650, 741, 754, 843, 848, 892, 946, 951, 967], "ζ = 1/4": [135, 141, 163, 173, 187, 189, 416, 454, 475, 488, 493, 533, 589, 598, 630, 646, 722, 734, 870, 877, 884, 953, 956, 962], "ζ = 1/3*": [150, 152, 166, 185, 187, 193, 403, 465, 474, 481, 502, 532, 595, 602, 621, 693, 703, 712, 884, 885, 887, 956, 959, 960], "ζ = 1/2": [129, 173, 177, 189, 190, 200, 411, 472, 478, 485, 504, 540, 599, 627, 628, 635, 640, 798, 866, 890, 892, 958, 963, 964]}, "(0, 0, ζ)": {"ζ = 0": [0, 0, 0, 192, 192, 193, 419, 419, 439, 520, 540, 540, 544, 544, 658, 683, 770, 770, 792, 792, 910, 933, 933, 976], "ζ = 3/8*": [66, 66, 88, 191, 192, 192, 413, 413, 455, 517, 534, 534, 555, 555, 655, 684, 773, 773, 793, 793, 914, 942, 942, 982], "ζ = 3/4*": [124, 124, 148, 190, 190, 196, 398, 398, 492, 512, 535, 535, 564, 564, 651, 681, 779, 779, 796, 796, 922, 955, 955, 989], "ζ = 9/8*": [164, 164, 179, 187, 187, 208, 383, 383, 507, 524, 537, 537, 564, 564, 651, 670, 783, 783, 799, 799, 933, 958, 958, 990], "ζ = 3/2": [178, 178, 185, 185, 198, 205, 376, 376, 504, 537, 538, 538, 563, 563, 654, 663, 783, 783, 801, 801, 938, 958, 958, 990]}}, "density_of_states": {"bin_width_cm-1": 50, "percent_of_modes": [0, 1, 5, 19, 1, 0, 0, 1, 5, 11, 8, 7, 8, 3, 3, 4, 3, 8, 2, 12]}, "mean_frequency_cm-1": 555, "mean_frequency_by_element_cm-1": {"W": 179, "B": 680}, "debye_temperature_of_the_mean_frequency_K": 1065, "widest_gap_cm-1": 168, "branch_groups": [{"branches": 6, "range_cm-1": [0, 208], "kinetic_energy_percent": {"W": 97}}, {"branches": 18, "range_cm-1": [376, 991], "kinetic_energy_percent": {"B": 99}}], "zero_point_energy_meV_per_atom": 103.2, "vibrational_free_energy_meV_per_atom": {"50 K": 103, "100 K": 103, "200 K": 98, "298 K": 88, "600 K": 31, "1000 K": -95}, "vibrational_entropy_J_per_K_mol_atoms": {"50 K": 0.4, "100 K": 2.2, "200 K": 6.9, "298 K": 11.7, "600 K": 24.3, "1000 K": 35.7}, "isochoric_heat_capacity_J_per_K_mol_atoms": {"50 K": 1.3, "100 K": 4.3, "200 K": 9.7, "298 K": 14.4, "600 K": 21.1, "1000 K": 23.4}, "isochoric_specific_heat_at_298_K_J_per_g_K": 0.266, "mean_on_site_force_constant_N_per_m": {"W": 394, "B": 319}, "rms_displacement_along_one_axis_at_298_K_Å": {"W": 0.04, "B": 0.057}, "rms_displacement_along_one_axis_at_0_K_Å": {"W": 0.024, "B": 0.05}, "rms_displacement_by_axis_at_298_K_Å": {"W": {"c": 0.041, "perpendicular to c": 0.04}, "B": {"c": 0.063, "perpendicular to c": 0.054}}}, "ground_state": {"method": "r²SCAN", "program": "dft", "energy_above_hull_meV_per_atom": 0, "magnetic_order": "none"}, "notes_on_the_results": {"notes": ["The zone's boundary is listed only where a wave doubles the cell. The softest mode there has 96% of its kinetic energy on W. W moves furthest."]}, "run_times": {"this_property": ["r²SCAN single point, 24 runs: from 14 s (8 atoms, 1,728 k-points) to 2.5 min (16 atoms, 864 k-points) on 4 vCPUs, summing to 34 min.", "r²SCAN single point, 26 runs (32 atoms, 432 k-points): 40 s to 2.5 min each on 16 vCPUs, summing to 31 min.", "r²SCAN single point, 2 runs (32 atoms, 432 k-points): 4 s each on one H100 GPU.", "phonopy, phonon spectrum and thermal properties from given force constants (8 atoms): 2 s on 4 vCPUs (AMD EPYC).", "phonopy, phonon density of states from given force constants (8 atoms): 2 s on 4 vCPUs (AMD EPYC).", "phonopy, phonon dispersion from given force constants (8 atoms): 1 s on 4 vCPUs (AMD EPYC).", "Together these used 10 vCPU-hours and 9 s of an H100."]}}